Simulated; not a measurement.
{"formula": "BiTa2O6F", "space_group": "Imma", "property": "band gap under pressure", "method": {"name": "r²SCAN, from cells of slightly less and more volume with the shape and atoms relaxed, at 0 K", "program": "dft", "known_error": "In our tests of r²SCAN on nine mostly stiff crystals without moments, the gap's dE/d ln V was on average 1.0 eV from the measured one and its dE/dP 7 meV per GPa, though a soft crystal's error per GPa can be many times that."}, "notes": ["The slopes leave out spin–orbit coupling, which can change them.", "The remaining notes are on the crystal's structure and ground state.", "With spin–orbit coupling a gap in r²SCAN is usually too narrow, so it needn't be nearer the real one than the gap without."], "structure": {"cell": {"a": 7.305, "b": 7.511, "c": 10.423}, "sites": [["Bi", "4a", 0, 0, 0], ["Ta", "4b", 0, 0, 0.5], ["Ta", "4c", 0.25, 0.25, 0.25], ["O", "4e", 0, 0.25, 0.1774], ["O", "4e", 0, 0.25, 0.5526], ["O", "16j", 0.2025, 0.0641, 0.3793], ["F", "4e", 0, 0.25, 0.8848]], "relaxed_in": "r²SCAN", "starting_structure": "a calculated one from the Materials Project"}, "values": {"gap_slope_with_pressure_meV_per_GPa": 21.1, "gap_slope_with_log_volume_eV": -3.03, "least_direct_gap_slope_with_log_volume_eV": -2.82, "hydrostatic_bulk_modulus_GPa": 144}, "ground_state": {"method": "r²SCAN", "program": "dft", "energy_above_hull_meV_per_atom": 75, "band_gap_eV": 2.83, "band_gap_with_spin_orbit_eV": 2.35, "magnetic_order": "none"}, "notes_on_the_results": {"notes": ["With 2% less and more volume (steps of 0.02 in ln V), and the shape and atoms relaxed, the pressure changes by +2.98 and −2.77 GPa, which is a bulk modulus of 144 GPa. Each 1% of volume changes a by 0.26%, b by 0.35% and c by 0.39%.", "The r²SCAN gap changes by +58 meV when squeezed and by −63 meV when stretched, so dE/d ln V is −3.03 eV and dE/dP is 21.1 meV per GPa.", "The least direct gap changes by +54 meV when squeezed and by −59 meV when stretched, so its dE/d ln V is −2.82 eV and its dE/dP is 19.6 meV per GPa.", "The remaining notes are on the crystal's structure and ground state.", "Without spin–orbit coupling, a wide gap in r²SCAN of an oxide of Bi is typically within about 10% of the measured edge of absorption."]}, "run_times": {"this_property": ["r²SCAN relaxation in a fixed cell, 6 runs (20 atoms, 5×5×5 k-mesh): from 8 s (1 step) to 20 s (4 steps) on 16 vCPUs (Intel Xeon), summing to 90 s.", "r²SCAN single point with band energies, 3 runs (20 atoms, bands at 21 k-points): from 20 s (3×3×3 k-mesh) to 22 s (45 k-points) on 4 vCPUs (Intel Xeon), summing to 64 s.", "Together these used 28 vCPU-minutes."]}}